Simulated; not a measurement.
{"property": "capture of carriers at a defect's level", "host": "hafnon, HfSiO₄", "formula": "HfSiO4", "space_group": "I4_1/amd", "defect": "Cu on a site of Hf", "symbol": "Cu_Hf", "level": "(-2/-3)", "series": ["Capture at the levels of Cu_Hf in hafnon, HfSiO₄", "Capture at the (-2/-3) level of Cu_Hf in hafnon, HfSiO₄, alone and with a neighbouring defect", "Capture at the (-2/-3) level of defects on a site of Hf in hafnon, HfSiO₄", "Capture at the (-2/-3) level of Cu on a cation's site, in several hosts"], "method": "Every value is calculated by DFT, and not measured, in our plane-wave PAW DFT code. Each is under its method's name: the screened hybrid HSE06; DD-r²SCAN, which is r²SCAN with a share of 1/ε∞ = 0.269 of unscreened exact exchange; the middle-range hybrid HISS; or plain r²SCAN, whose gap is too narrow. The cell has 180 sites, on r²SCAN's lattice, with one mean-value k-point and smooth cutoffs centred on 510 eV (HSE06 and HISS) and 540 eV (DD-r²SCAN and r²SCAN). Each charge's start came from a search of many sites, shapes and spins in r²SCAN and HSE06. HSE06 relaxed those starts. To find two states that a downhill path joins, one charge's structure is then given the other charge and relaxed. Each method relaxed both states at those spins, and followed each along the line through the minima, with closed shells kept unpolarised. Lower electronic states were searched for at both minima's structures, and not at the other points. The points take a looser SCF tolerance than the default, which moved a test's energy by under 0.2 meV. Where the carrier leaves its orbital on the defect, the difference of the two curves is extended as a straight line. Levels have Kumagai and Oba's correction (Phys. Rev. B 89, 195205), and count from that method's own band edges. The ions beyond the cell are added, as a second vibration that a point charge displaces, to the relaxation energies, Huang–Rhys factors, light, barriers and cross-sections. Cross-sections follow Alkauskas, Yan and Van de Walle (Phys. Rev. B 90, 075202), on each method's anharmonic curves. All take HSE06's electron–phonon coupling with the bands within 26 meV of the edge, uncorrected for the cell's charge, and a point charge's Sommerfeld factor at HSE06's harmonic mean mass. That analysis is by our own code. There is no spin–orbit coupling, dispersion term, vibrational entropy or narrowing of the gap by vibrations.", "lab_check": {"result": "This kind missed most of the marks that were set before it was compared with measurements. Only its levels passed. The figures are HSE06's, mostly for Si, Ge and GaN, and no gate oxide or silicon nitride was checked.", "levels": "Passed in HSE06 and DD-r²SCAN, and missed in the other two. 55 of 57 were found, and missed by 0.13 eV on average (10% of the gap), and by up to 0.67. DD-r²SCAN's missed by 0.13, HISS's by 0.18 and r²SCAN's by 0.28. Differences within a host missed by 0.14 eV, which is 90% of their mean size, though those over 0.2 eV had the right sign in 93% of pairs. The only three in oxides (Ga₂O₃ and ZnO) were all about 0.4 eV too shallow (34 to 71% of their depth). HSE06's gaps of GaN and AlN are 8% too narrow, and the other hybrids' 5 to 16% too wide. Oxides' gaps may be further off.", "relaxation_energies": "Missed. 20 were too large by 0.17 eV on average (53% of the measured mean), as an offset and not a factor, and the other hybrids' were larger still. In GaN about 0.07 eV of that comes from how the measured ones are defined. Changes within a host were good to 28%, and those over 0.1 eV had the right sign in 96% of pairs. Ten phonon energies were 37% too low, largely as they leave out the ions beyond the cell.", "light": "Missed. All 16 energies were too low, by 0.45 eV on average (17%; DD-r²SCAN's missed by 12% and HISS's by 11%) and by up to 1.3 in ZnO, though changes over 0.2 eV within a host all had the right sign. Ten widths in GaN were within 11% on average, but their order was unreliable.", "cross_sections": "Missed badly. 30 of 44 got a value. The 16 that release under three times their relaxation energy were off by a median factor of 10, and by up to 10⁵. The other 14 were off by a median factor of about 6,000, and by up to 10¹⁰ or more, nearly all too low, as were all 7 at attractive centres.", "barriers": "Missed. The cross-sections' own had a value for only 11, which missed by 0.02 eV on average, or as much as their size. Of the 16 classical barriers on the curves, 8 were under 0.1 eV, and the rest were 0.12 to 2.3 eV. So a high barrier or a small cross-section here doesn't show that the real capture is slow."}, "known_error": "A random sample, of 69 levels of 25 defects, was repeated in HSE06 in a cell about twice as large, at one k-point. In gaps over 2 eV the levels moved by 0.3% of the gap on average, the relaxation energies by 1.5% of their mean and the barriers by 5% of theirs. In narrower gaps those were 1.3%, 7% and 27%, the last mostly in a few cases. Cross-sections typically moved under twofold, but at worst by over 10⁵ (in Ge). By the later, fuller set of those repeats, about one in nine distances between the minima, and one in seven Huang–Rhys factors, moved by 10% or more. Searching 26 crossings in all coordinates changed their barriers by about 20% of their mean, and lowered 5 by over 0.1 eV. In a small cell, VASP's HSE06 repeated 172 sums of the two relaxation energies to 0.3% of their mean in the wider gaps, and to 0.5% in the narrower. In one more it ended in another electronic state, and was 55% higher. A barrier that rests on an extended curve is rough. Searching 47 defects again, with three times the random moves, found a state that was over 0.1 eV lower at 5 of their 154 stable charges (3%), all in oxides.", "definitions": "Q is the mass-weighted distance along the straight line from the higher charge's minimum (x = 0) to the lower's (x = 1). A charge's relaxation energy is its energy at the other's structure above its own minimum. Its phonon energy is from the cell's curvature along Q about that minimum, and its Huang–Rhys factor counts the phonons in its relaxation. A barrier on the curves is the least classical energy at which the two states meet, with the carrier at its band's edge. Tunnelling or a crossing off the line can make a real activation energy far lower, and a repulsive centre's field adds to it. Marcus's is (released − λ)²/4λ, for the mean relaxation energy λ, where the two are within twofold. A capture is inverted if it releases more than the final charge's relaxation energy. Light's energies are vertical ones, between the level and that band's edge. They're given where they lie in the gap and both charges keep the carrier on the defect, and don't show that it glows. A width is at half height, for a Gaussian. It takes one vibration along the line for all those in the cell, and so is narrower than they would give wherever soft and stiff ones both take part. A cross-section is for direct capture by many phonons alone, into one final structure, and is the coefficient over √(3kT/m), with the density-of-states mass. It leaves out capture through excited or hydrogen-like states, other vibrations, Auger capture and light, so a real one can be far larger. The carrier is taken to be in its band, though many oxides trap holes by themselves. A host's atom between the sites, with an empty site beside it, has sometimes just swung aside by about 1 Å, with its bonds whole. A small v is a vacancy.", "band_gap_eV": {"HSE06": 7.24, "DD-r²SCAN": 8.59, "HISS": 8.21, "r²SCAN": 5.99}, "level_above_valence_band_eV": {"HSE06": 5.28, "DD-r²SCAN": 6.32, "HISS": 5.93, "r²SCAN": 4.43}, "distance_between_the_minima_u½Å": {"HSE06": 2.15, "DD-r²SCAN": 2.29, "HISS": 2.2, "r²SCAN": 2.16}, "longest_move_of_an_atom_Å": {"HSE06": 0.12, "DD-r²SCAN": 0.14, "HISS": 0.13, "r²SCAN": 0.12}, "part_of_each_relaxation_energy_from_ions_beyond_the_cell_eV": 0.31, "states": [{"charge": -2, "net_spin_μB": 1, "structure_in_HSE06": "One Cu lies on an 8-fold site of Hf, with 8 O at 2.07 to 2.50 Å.", "relaxation_energy_eV": {"HSE06": 1.02, "DD-r²SCAN": 1.07, "HISS": 1.1, "r²SCAN": 0.91}, "phonon_energy_meV": {"HSE06": 37, "DD-r²SCAN": 36, "HISS": 38, "r²SCAN": 34}, "Huang_Rhys_factor": {"HSE06": 23.0, "DD-r²SCAN": 25.0, "HISS": 24.0, "r²SCAN": 21.0}}, {"charge": -3, "net_spin_μB": 0, "structure_in_HSE06": "One Cu lies on an 8-fold site of Hf, with 8 O at 2.19 to 2.52 Å.", "relaxation_energy_eV": {"HSE06": 0.99, "DD-r²SCAN": 1.06, "HISS": 1.08, "r²SCAN": 0.88}, "phonon_energy_meV": {"HSE06": 35, "DD-r²SCAN": 34, "HISS": 36, "r²SCAN": 32}, "Huang_Rhys_factor": {"HSE06": 23.0, "DD-r²SCAN": 25.0, "HISS": 25.0, "r²SCAN": 21.0}}], "electron_capture": {"reaction": "Cu_Hf(-2) + e⁻ → Cu_Hf(-3)", "centre": "repulsive", "energy_released_eV": {"HSE06": 1.96, "DD-r²SCAN": 2.27, "HISS": 2.28, "r²SCAN": 1.57}, "Marcus's_barrier_eV": {"HSE06": 0.23, "DD-r²SCAN": 0.34, "HISS": 0.32, "r²SCAN": 0.13}, "emitted_light_eV": {"HSE06": 0.97, "DD-r²SCAN": 1.21, "HISS": 1.2, "r²SCAN": 0.69}, "its_width_at_0_K_eV": {"HSE06": 0.54, "DD-r²SCAN": 0.55, "HISS": 0.56, "r²SCAN": 0.51}, "absorbed_light_that_frees_the_carrier_eV": {"HSE06": 2.99, "DD-r²SCAN": 3.34, "HISS": 3.38, "r²SCAN": 2.48}, "doubts_on_the_cross_section": "The coupling along the line is very weak, as it is where symmetry forbids it, so other vibrations, or a band just past the edge, may carry the capture. A point charge overstates the repulsion of so heavy or weakly screened a carrier.", "direct_multiphonon_cross_section_at_300_K_cm²": {"HSE06": "under 1e-24", "DD-r²SCAN": "under 1e-24", "HISS": "under 1e-24", "r²SCAN": "under 1e-24"}, "in_HSE06": {"coupling_eV_per_u½Å": 0.0008, "coupling_taken_at": "Cu_Hf(-3)", "Sommerfeld_factor_at_300_K": 5.9e-08}}, "hole_capture": {"reaction": "Cu_Hf(-3) + h⁺ → Cu_Hf(-2)", "centre": "attractive", "energy_released_eV": {"HSE06": 5.28, "DD-r²SCAN": 6.32, "HISS": 5.93, "r²SCAN": 4.43}, "barrier_rests_on_an_extended_curve_in": "r²SCAN", "barrier_on_the_curves_eV": {"HSE06": "over 2.5", "DD-r²SCAN": "over 2.5", "HISS": "over 2.5", "r²SCAN": "over 2.5"}, "Marcus's_barrier_eV": {"HSE06": "over 2.5", "DD-r²SCAN": "over 2.5", "HISS": "over 2.5", "r²SCAN": "over 2.5"}, "emitted_light_eV": {"HSE06": 4.26, "DD-r²SCAN": 5.24, "HISS": 4.82, "r²SCAN": 3.52}, "its_width_at_0_K_eV": {"HSE06": 0.55, "DD-r²SCAN": 0.55, "HISS": 0.57, "r²SCAN": 0.52}, "absorbed_light_that_frees_the_carrier_eV": {"HSE06": 6.27, "DD-r²SCAN": 7.38, "HISS": 7.01, "r²SCAN": 5.3}, "doubts_on_the_cross_section": "In HSE06 the capture releases over three times its relaxation energy, where one vibration gives far too little, and other routes usually take over. The coupling along the line is very weak, as it is where symmetry forbids it, so other vibrations, or a band just past the edge, may carry the capture. An attractive centre often captures much faster through its hydrogen-like states.", "direct_multiphonon_cross_section_at_300_K_cm²": {"HSE06": "under 1e-24", "DD-r²SCAN": "under 1e-24", "HISS": "under 1e-24", "r²SCAN": "under 1e-24"}, "in_HSE06": {"coupling_eV_per_u½Å": 0.0003, "coupling_taken_at": "Cu_Hf(-2)", "Sommerfeld_factor_at_300_K": 63.0}}, "agreement_between_methods": {"the_level_lies": {"in the gap's upper half": "HSE06, DD-r²SCAN, HISS and r²SCAN"}, "the_lower_barrier_on_the_curves_is": {"the electron's": "HSE06, DD-r²SCAN, HISS and r²SCAN"}, "the_electron's_capture_is": {"inverted": "HSE06, DD-r²SCAN, HISS and r²SCAN"}, "the_hole's_capture_is": {"inverted": "HSE06, DD-r²SCAN, HISS and r²SCAN"}, "range_of_λ_among_the_hybrids_as_percent_of_its_mean": 8}, "atoms_in_HSE06": {"orbital_that_takes_the_carrier": "By Löwdin's projections at x = 0.5 and one k-point, which can make like atoms differ, it has 84% on Cu1 (mostly d), and 0% on the half of the atoms that is furthest from the defect.", "bonds_and_near_distances_that_change_most_Å_from_-2_to_-3": ["O1–Cu1 2.066 → 2.194", "O2–Cu1 2.066 → 2.194", "O3–Cu1 2.093 → 2.194", "O4–Cu1 2.093 → 2.194", "O5–Cu1 2.431 → 2.521", "O6–Cu1 2.431 → 2.521"], "columns": "atom | place at x = 0, in Å from the defect's middle | move to x = 1, in Å | moments at x = 0 and 1, in μB | Bader charges likewise", "nearest_atoms": ["Cu1 | 0.00 0.00 0.00 | 0.00 0.00 0.04 | 0.84 0.00 | 1.43 0.80", "O1 | 0.00 -2.04 -0.33 | 0.00 -0.12 0.00 | 0.04 0.00 | -1.52 -1.53", "O2 | 0.00 2.04 -0.33 | 0.00 0.12 0.00 | 0.04 0.00 | -1.52 -1.53", "O3 | -2.05 0.00 0.40 | -0.11 0.00 0.01 | 0.03 0.00 | -1.52 -1.53", "O4 | 2.05 0.00 0.40 | 0.11 0.00 0.01 | 0.03 0.00 | -1.52 -1.53", "O5 | 1.29 0.00 -2.06 | 0.04 0.00 -0.04 | 0.00 0.00 | -1.54 -1.54", "O6 | -1.29 0.00 -2.06 | -0.04 0.00 -0.04 | 0.00 0.00 | -1.54 -1.54", "O7 | 0.00 1.30 2.14 | 0.00 0.03 0.04 | 0.00 0.00 | -1.54 -1.54", "O8 | 0.00 -1.30 2.14 | 0.00 -0.03 0.04 | 0.00 0.00 | -1.54 -1.54", "O9 | 0.00 -4.48 -0.40 | 0.00 -0.10 -0.04 | 0.00 0.00 | -1.54 -1.54"]}, "curves_in_HSE06": {"columns": "x | Q in u½Å | the cell's energy in eV above its own minimum, of Cu_Hf(-2) | of Cu_Hf(-3). Brackets mark a point that the curve leaves out, as one charge's electrons are changing their state there or before it, and a dash one that wasn't obtained.", "points": ["-1.78 | -3.83 | 2.615 | 5.511", "-1.33 | -2.85 | 1.412 | 3.827", "-0.88 | -1.90 | 0.609 | 2.481", "-0.44 | -0.94 | 0.145 | 1.431", "0.00 | 0.00 | 0.000 | 0.688", "0.25 | 0.54 | 0.046 | 0.386", "0.50 | 1.07 | 0.183 | 0.171", "0.75 | 1.61 | 0.407 | 0.042", "1.00 | 2.15 | 0.716 | 0.000", "1.45 | 3.12 | 1.487 | 0.139", "1.94 | 4.17 | 2.616 | 0.598", "2.44 | 5.25 | 4.076 | 1.399", "2.97 | 6.38 | 5.927 | 2.599"]}, "host_crystal": {"primitive_cell_Å": ["3.2906 3.2906 2.9854", "-3.2906 -3.2906 2.9854", "3.2906 -3.2906 -2.9854"], "supercell_matrix": [[3, 1, 1], [-1, 0, 2], [-2, -3, -2]], "nearest_image_Å": 13.7, "means_over_directions_in_r²SCAN": {"optical_permittivity": 3.72, "static_permittivity": 11.6, "mean_longitudinal_optical_phonon_meV": 95}, "masses_of_one_band_and_valley_in_HSE06": {"electron": {"density_of_states": 6.1, "harmonic_mean": 2.6}, "hole": {"density_of_states": 3.6, "harmonic_mean": 2.3}}}, "run_times": ["HSE06 relaxation and search for lower electronic states in our DFT code, 3 runs (180 atoms): 32 to 42 s each on one H100.", "HSE06 in our DFT code: both charges' relaxations, the points of both curves, and the searches for lower electronic states (180 atoms): 274 s on one H100.", "HSE06 relaxation of the perfect supercell, and band edges in the primitive cell, in our DFT code (180 atoms): 23 s on one H200.", "HSE06 electron–phonon couplings with the band edges in our DFT code (180 atoms): 278 s on one H100.", "DD-r²SCAN in our DFT code: both charges' relaxations, the points of both curves, and the searches for lower electronic states (180 atoms): 383 s on one H100.", "DD-r²SCAN relaxation of the perfect supercell, and band edges in the primitive cell, in our DFT code (180 atoms): 21 s on one H200.", "HISS in our DFT code: both charges' relaxations, the points of both curves, and the searches for lower electronic states (180 atoms): 335 s on one H100.", "HISS relaxation of the perfect supercell, and band edges in the primitive cell, in our DFT code (180 atoms): 57 s on one H200.", "r²SCAN in our DFT code: both charges' relaxations, the points of both curves, and the searches for lower electronic states (180 atoms): 1,584 s on 32 vCPUs (AMD EPYC 9755).", "r²SCAN relaxation of the perfect supercell, and band edges in the primitive cell, in our DFT code (180 atoms): 29 s on 32 vCPUs (AMD EPYC)."]}